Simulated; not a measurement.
{"formula": "Ti3ZnN", "space_group": "Cmcm", "property": "Bader charges", "method": {"name": "r²SCAN, with Bader's analysis of the density", "program": "our DFT code", "known_error": "In our tests on over 100 crystals, our DFT code's and VASP's mean charges of an element differed by 0.01 e in the median, and by about 0.3 e at most, in perchlorates, where our DFT code's match a calculation with all the electrons."}, "notes": ["Sites are numbered by element in the order of the structure's list, and are given only where an element's atoms differ by 0.05 e or more.", "A Bader charge is not an oxidation state: in a salt it's usually smaller, and in an alloy it also counts how the atoms share the space.", "Our own script averages the atoms' charges, and gives any maximum of the density on a bond between two like atoms of a non-metal or metalloid to those atoms.", "Electrons between the atoms, as in an electride, count as an atom's unless the density has a maximum there."], "values": {"mean_charges_e": {"Ti": 1.19, "Zn": -1.59, "N": -1.97}, "charges_of_unlike_sites_e": {"Ti1": 1.03, "Ti2": 1.26}, "mean_basin_volumes_Å3": {"Ti": 11.5, "Zn": 21.5, "N": 11.6}}, "structure": {"cell": {"a": 3.064, "b": 10.632, "c": 8.292}, "sites": [["Ti", "4c", 0, 0.0386, 0.25], ["Ti", "8f", 0, 0.3746, 0.0417], ["Zn", "4c", 0, 0.7459, 0.25], ["N", "4a", 0, 0, 0]], "relaxed_in": "r²SCAN", "starting_structure": "a calculated one from the Materials Project"}, "ground_state": {"method": "r²SCAN", "program": "our DFT code", "energy_above_hull_meV_per_atom": 0, "magnetic_order": "none"}, "run_times": {"this_property": ["Our DFT code, r²SCAN single point with Bader charges (10 atoms, 648 k-points): 32 s on 4 vCPUs (AMD EPYC)."]}}